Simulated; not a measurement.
{"formula": "Cr2PaNpO8", "space_group": "C2", "property": "magnetic ordering temperature, exchange couplings and magnons", "method": {"name": "r²SCAN+U (U = 1 eV on Cr and 1 eV on Np) fit to collinear orders' energies, with a classical Monte Carlo", "program": "The DFT code and UppASD 6.0.2", "known_error": "On oxides and fluorides with a U it was mostly too low, and came within a quarter of the measured ordering temperature for 7 of 9 in our first test but only 1 of 11 in a second, where it gave 0.1 to 2 times the measured one, and it was far too high for a ferromagnetic iodide."}, "notes": ["The couplings are from the energies of collinear orders, with the relaxed crystal held. 27 runs were made, in cells of up to 24 atoms. The k-meshes have 63 to 144 points.", "The Curie–Weiss temperature is much rougher than an ordering temperature, and can have the wrong sign where couplings compete.", "With a U the couplings and magnons may still be too strong. Classical spins order too low, which can hide that in the temperature.", "An element's sites are numbered as they come in the structure.", "The remaining notes are on the crystal's structure and ground state.", "Few compounds of Pa have been made, so a missing competing phase is likelier than usual.", "The ground state's moments on neptunium are the spins alone, without the orbital moments that spin–orbit coupling brings. The real moments on neptunium, and their order, may be quite different, or they may vanish.", "In our tests on oxides, the gap in r²SCAN with a U missed measured ones by 0.5 eV on average, and was about as often too wide as too narrow.", "r²SCAN+U can choose the wrong magnetic order, or give one to a crystal that really has none.", "With a U, an order of the d orbitals can distort a crystal far more than it really does."], "caution": "The crystal's structure or ground state is in some doubt; see the notes after the results.", "values": {"curie_temperature_K": null}, "structure": {"cell": {"a": 6.667, "b": 10.859, "c": 4.937, "beta": 128.2}, "sites": [["Cr", "2a", 0, 0, 0], ["Cr", "2b", 0, 0.8368, 0.5], ["Pa", "2a", 0, 0.5601, 0], ["Np", "2b", 0, 0.284, 0.5], ["O", "4c", 0.1465, 0.717, 0.4034], ["O", "4c", 0.1591, 0.1266, 0.8976], ["O", "4c", 0.2232, 0.8885, 0.959], ["O", "4c", 0.244, 0.455, 0.5055]], "relaxed_in": "r²SCAN+U (U = 1 eV on Cr and 1 eV on Np)", "starting_structure": "a calculated one from the Alexandria database"}, "ground_state": {"method": "r²SCAN+U", "program": "dft", "energy_above_hull_meV_per_atom": 80, "magnetic_order": "ferromagnetic"}, "notes_on_the_results": {"notes": ["Because of the f moments of Np, none of the figures below is given as a value.", "They are fitted to E = −Σ J e·e over pairs of unit vectors, so a positive J favours parallel spins. There are 16 couplings, out to 6.0 Å, which take in those of longer bonds. Of the couplings, 10 are too small to tell from none, and taken as none. The fit misses the energies by 0.83 meV per spin, where those energies span 23 meV per spin. With only 7 of the couplings it misses by 0.95, so the others may be standing in for something else, and the results are rough. The spins are Cr1 3.0, Cr2 2.0 and Np 3.0 μB, by the orders' net moments. Spin–orbit coupling is left out, and the functional describes the f moments of Np badly, so what follows may be far from the truth.", "The chief couplings in meV, each with the first atom's number of such neighbours: Cr1–Cr2 +4.39 (2 at 3.04 Å), +1.03 (2 at 5.77 Å); Cr2–Np +7.45 (2 at 3.38 Å), +3.07 (2 at 3.93 Å); Cr1–Np +1.35 (2 at 3.54 Å), +1.46 (2 at 3.95 Å).", "All of one atom's couplings add up to: Cr1 +16.5, Cr2 +31.9, Np +26.6 meV.", "In the model this order is stable against every small turn, so no spiral, canting or other order lies lower.", "In a classical Monte Carlo (UppASD) it orders at 66 K, against 102 K in mean field. The Curie–Weiss temperature is +85 K for these classical spins.", "Magnons, by UppASD's linear spin-wave theory without anisotropy: their band is 45 meV wide, and the stiffness D of ħω = Dq² is 34 meV Å², the geometric mean of three principal values that run from 17 to 64. That is an exchange stiffness A of 0.79 pJ/m.", "With the same couplings, quantum spins that all had one S would have mean-field and Curie–Weiss temperatures (S + 1)/S times as large as these classical ones. But the model's moments differ in size, and if the real spins do too, no such factor holds.", "The remaining notes are on the crystal's structure and ground state.", "The crystal's relaxation moved far from the starting structure.", "The crystal's relaxation began in space group I-4 with 12 atoms in the primitive cell, and didn't keep that symmetry."]}, "run_times": {"this_property": ["r²SCAN+U single point, 4 runs (12 atoms, 144 k-points, spin-polarised): 2.5 to 3.1 min each on 4 vCPUs (Intel Xeon), summing to 12 min.", "r²SCAN+U single point, 23 runs (24 atoms, spin-polarised): from 54 s (72 k-points) to 5.9 min (80 k-points) on 16 vCPUs, summing to 53 min.", "UppASD, classical Heisenberg Monte Carlo temperature scan with the model's ground state and spin waves (3 spins and 12 couplings per cell, supercells of some thousands of spins): 15 s on 16 vCPUs (AMD EPYC).", "Together these used 15 vCPU-hours."]}}